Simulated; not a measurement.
{"formula": "Sr2ZnSb2", "space_group": "Ibam", "property": "relaxed structure and formation energy", "method": {"name": "r²SCAN+rVV10", "program": "dft", "known_error": "On compounds with a large volume per atom in our tests, it missed measured formation enthalpies by 0.06 eV per atom and volumes by 1.7% on average. Its competing phases and elements may have used one too. Put on one zero, their energies agreed within 0.13 meV per atom in nine of ten, but about one magnetic run in fifty ended in another state."}, "notes": ["A learned potential took the relaxation's first steps, and DFT finished it. No distortion of lower symmetry was looked for, except any that an order of spins or orbitals brings, so the crystal may be unstable against one.", "The values with spin–orbit coupling rest on a further run, with no atom moved. All the others leave it out.", "The hull is built from a list of measured and predicted phases of these elements, in the same method. Most of those were relaxed by a learned potential and then loosely by DFT, which in a few left the potential's cell as it was.", "With spin–orbit coupling a gap in r²SCAN+rVV10 is usually too narrow, so it needn't be nearer the real one than the gap without."], "caution": "Some of these results are doubtful; see the notes after them.", "structure": {"cell": {"a": 6.893, "b": 13.542, "c": 6.742}, "sites": [["Sr", "8j", 0.2038, 0.3632, 0], ["Zn", "4a", 0, 0, 0.25], ["Sb", "8j", 0.2153, 0.1156, 0]], "relaxed_in": "r²SCAN+rVV10", "before_relaxation": {"source": "a guess, made by putting other elements into another crystal's structure, and relaxing or resizing it with learned potentials", "space_group": "Ibam", "cell": {"a": 6.91, "b": 13.584, "c": 6.759}, "sites": [["Sr", "8j", 0.2032, 0.3626, 0], ["Zn", "4a", 0, 0, 0.25], ["Sb", "8j", 0.2159, 0.1148, 0]]}}, "values": {"formation_energy_eV_per_atom": -1.017, "energy_above_hull_meV_per_atom": 0, "cohesive_energy_eV_per_atom": 3.25, "band_gap_eV": 0.18, "gap_is_direct": false, "least_direct_gap_eV": 0.61, "density_g_per_cm3": 5.11, "volume_Å3_per_atom": 31.46, "magnetic_order": "none", "formation_energy_with_spin_orbit_eV_per_atom": -1.017, "band_gap_with_spin_orbit_eV": 0.0, "dimensions_of_bonding": 3, "is_polar": false, "nearest_neighbours_Å": {"Zn–Sb": 2.74, "Sr–Zn": 3.23}, "neighbours": {"Sr": "2 Zn at 3.23 Å and 6 Sb at 3.35 to 3.54 Å", "Zn": "4 Sb at 2.74 Å and 4 Sr at 3.23 Å", "Sb": "2 Zn at 2.74 Å (76° apart) and 6 Sr at 3.35 to 3.54 Å"}, "shortest_distances_of_other_pairs_Å": {"Zn–Zn": 3.37}, "lowest_mixture_of_other_formulas": [{"formula": "Sr5Sb4", "space_group": "Cmce", "share_of_atoms": 0.49, "formation_energy_eV_per_atom": -1.254, "structure_is_by_analogy": true}, {"formula": "Sr2Zn2Sb3", "space_group": "C2/m", "share_of_atoms": 0.425, "formation_energy_eV_per_atom": -0.772, "structure_is_by_analogy": true}, {"formula": "Sr4Zn51", "space_group": "R-3", "share_of_atoms": 0.085, "formation_energy_eV_per_atom": -0.218, "structure_is_from": "the Materials Project"}], "energy_above_that_mixture_meV_per_atom": -56}, "notes_on_the_results": {"notes": ["With a gap as narrow as this crystal's, r²SCAN+rVV10 can put the wrong valley lowest, as it does in Ge.", "The formation energy is relative to fcc Sr (ferromagnetic in r²SCAN+rVV10, unlike the real metal; the moments lower it by about 8 meV per atom), hcp Zn and rhombohedral Sb.", "Learned potentials relaxed some other structures of this formula and put them higher, and DFT didn't calculate them. The nearest is in space group P-6m2, and is estimated to lie about 150 meV per atom higher.", "The relaxed crystal is itself among the listed phases, one built by analogy with a form of Ba₂ZnSb₂.", "No moments survive from a start with parallel spins.", "The band gap is indirect, from Γ to the zone-boundary point k = (0, 1, 0). The least direct gap lies at the zone-boundary point k = (0, 1, 0). Here k is in the reciprocal axes of the conventional cell.", "With spin–orbit coupling it has no gap, as the valence and conduction bands touch.", "In r²SCAN+rVV10, a gap as narrow as this crystal's is often half the real one, or less."]}, "run_times": {"relaxation_and_ground_state": ["The learned potential PET-MAD, first guess at the structure, which DFT may not use (10 atoms): 10 s on 4 vCPUs (AMD EPYC).", "r²SCAN+rVV10 single point, 5 runs (10 atoms): from 8 s (36 k-points, spin-polarised, light settings) to 16 s (128 k-points) on 4 vCPUs (AMD EPYC), summing to 53 s.", "r²SCAN+rVV10 relaxation (10 atoms, 72 k-points, 4 steps): 8 s on 16 vCPUs (AMD EPYC).", "r²SCAN+rVV10 single point with band energies (10 atoms, 75 k-points, bands at 90 k-points): 14 s on 16 vCPUs (AMD EPYC).", "r²SCAN+rVV10 single point with band energies (10 atoms, 75 k-points, bands at 8 k-points): 9 s on 4 vCPUs (AMD EPYC).", "r²SCAN+rVV10+SOC single point with band energies (10 atoms, 36 k-points, bands at 11 k-points): 12 s on 16 vCPUs (AMD EPYC).", "Together these used 14 vCPU-minutes."]}}